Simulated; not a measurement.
{"step": "Mo(acac)3* → Mo(CH3C(O)CC(CH3)O)(acac)2* + H*", "covered_by": "H*, 16 in the cell, or 9.1 a nm²", "abbreviations": {"acac": "acetylacetonate, C5H7O2"}, "face": "Mo(110)", "about": "Part of a network of reactions for the thermal atomic layer deposition of Mo on itself. The slab was cut from the crystal at rev-vdW-DF2's lattice (a = 3.149 Å), and is 6.7 Å thick, with its lowest 50% of atoms held. In rev-vdW-DF2's tests of this slab with Cl, CO and an adatom, a finer k-mesh than the energies' moved an energy of adsorption by up to 0.03 eV (1.5%), a wider cell (where the site was the same) by 0.02 eV (0.8%), and more held layers by 0.02 eV (0.9%), where the percentages are of those energies' mean size. ", "method": "Plane-wave PAW DFT in our DFT code. rev-vdW-DF2 made the structures and vibrations, from starts that learned potentials proposed, and r²SCAN+rVV10, optB88-vdW and RPBE are single points on those structures. optB88-vdW is close kin to rev-vdW-DF2, so their agreement shows little. RPBE has no dispersion, so it binds large fragments too weakly, to the slab and to each other. A star marks what is adsorbed. Energies are electronic, with no zero-point energy unless they say so. PET-MAD ran with D3 dispersion. The slab is Mo100, with its lowest 50 atoms held, in a cell of 1.75 nm² by 27.5 Å, with a dipole correction. Its k-mesh is 2×2 shifted for structures and 3×3 for energies, which are extrapolated from a Gaussian smearing of 0.2 eV. Each energy had a search for lower electronic states. rev-vdW-DF2's also tested for a magnet, and the other methods have spin only where it found one. In a bond or a structure the slab's atoms are marked (s) and the layer's (l), and z is from the slab's highest atom under the layer alone. Atoms count as bonded within 1.22 times the sum of their covalent radii plus 0.1 Å, and hollows of different stacking aren't told apart. Wavenumbers are with the slab held still, so by the reduced mass the stretch of a bond to one of its atoms is too low, by up to about half where that atom is much the lighter. The layer is held still too, so the stretch of a heavy atom's bond to one of its light atoms can be several times too low. The layer's copies are spectators, and whatever the equation names is added to them. Every structure has that same count, which stay whole on the slab but are arranged anew, and its energy is taken against the layer alone, as its own search arranged it, which needn't be the lowest way. What is added can squeeze the spectators into the rest of a small cell, which can cost more than on a wide face at this coverage. Only a metal atom that is added, bare or in a complex, may bond to spectators, and not if one of its ligands is their like. Any other bond to one counts as another species, and so as another step. Whether such a layer would form, or last at a process's temperature, isn't tested here. Each reactant and product is at its lowest found, in a cell of its own with the whole layer. But Mo(acac)3* was sought by landing the free molecule, so a lower form may lie behind a barrier. A path may pass through such a form, and the values still count from the given one.", "the_layer_alone_in_rev-vdW-DF2": {"copies_by_their_bonds": {"H to 3 Mo": 16}}, "search": "The learned potential PET-MAD began 18 scans and 40 guesses with the bonds half made, tried tops in 80 further arrangements of the spectators, and refined the lowest. A further search put DFT's top on the clean face among the spectators. DFT tried only the lowest few paths, and a lower one may exist. Moves between sites, of the spectators too, are taken to be faster than the step.", "known_errors": ["Against 15 barriers of small molecules on Ru, Rh, Ir and NiAl, derived from measurements (three are those of functionals that match molecular beams, one of them RPBE), the mean absolute error was 0.41 eV (46% of the mean size) in rev-vdW-DF2, 0.50 (55%) in r²SCAN+rVV10, 0.35 (39%) in optB88-vdW and 0.16 (18%) in RPBE. On average rev-vdW-DF2 put the 7 from the gas 0.56 eV (77%) too low, the 5 splittings on the surface 0.29 eV (31%) too low and the 3 recombinations 0.28 eV (22%) too high. In rev-vdW-DF2, 29 differences between them of over 0.2 eV (0.87 on average) were 58% off, and 86% had the right sign. So rev-vdW-DF2 missed our pass mark (0.2 eV and 25%, with differences under 50% off and 85% right in sign). RPBE met it. Trends between faces are barely tested. No measured case had a halogen, a precursor or a large ligand, or was on Mo or a silicide.", "In all 26 whole reactions that were checked against tabulated enthalpies (of metal halides, carbonyls and RuO₄), all four methods put the way from the gaseous precursor to the film too far uphill, by a mean 1.6 to 1.9 eV a molecule (47% to 57% of the mean size). Their spread doesn't show this error, and how it's shared among the steps is unknown.", "That check is of clean faces. Among spectators only two values were checked, water's binding among O on Ru and CO's barrier to burning among O on Rh (with 0.44 of a layer, against the measured 0.5), and the mean absolute error was 0.18 eV (20% of the mean size) in rev-vdW-DF2, 0.33 (37%) in r²SCAN+rVV10, 0.18 (21%) in optB88-vdW and 0.27 (30%) in RPBE. These are too few for a pass.", "A lower arrangement may exist. A fragment that is no step's reactant has seldom had such a start.", "Of 161 random states and tops on covered faces, a search twice as long from another seed found one lower by over 0.1 eV for 29 (18%), by 1.12 eV at most, and only a higher one for 25. It found one for 1 of the 2 that had none.", "In 14 random cases with no spin in the narrower cells, VASP's r²SCAN+rVV10 gave the saddles' heights over their two ends within 0.008 eV of this program's on average (1.0% of their mean size), and 0.04 eV at worst."], "outcome": "The top is a saddle that was converged on DFT's forces, with a negative curvature along its mode. DFT relaxations from its two sides gave the structures before and after it. Those could stop at 0.05 eV/Å, so either may be a shelf and no true minimum.", "top_above_the_reactants_eV": {"covered": {"rev-vdW-DF2": 0.59, "r²SCAN+rVV10": 0.65, "optB88-vdW": 0.74, "RPBE": 0.67, "range": "0.15 eV, 23% of their mean size (0.15 eV without RPBE)"}, "clean": {"rev-vdW-DF2": 0.64, "r²SCAN+rVV10": 0.88, "optB88-vdW": 0.65, "RPBE": 0.63}}, "top_above_the_free_molecule_eV": {"covered": {"rev-vdW-DF2": -4.89, "r²SCAN+rVV10": -5.05, "optB88-vdW": -4.58, "RPBE": 0.06, "range": "5.11 eV, 140% of their mean size (0.47 eV without RPBE)", "signs": "differ, but only by RPBE's"}, "clean": {"rev-vdW-DF2": -6.19, "r²SCAN+rVV10": -6.41, "optB88-vdW": -5.86, "RPBE": -1.36}}, "rise_of_the_top_from_the_clean_face_eV": {"rev-vdW-DF2": 1.3, "r²SCAN+rVV10": 1.36, "optB88-vdW": 1.27, "RPBE": 1.42, "range": "0.15 eV, 11% of their mean size (0.09 eV without RPBE)", "signs": "agree"}, "entrance": "PET-MAD pressed the molecule through the layer onto the slab and lifted it off in several ways, and DFT relaxed only the highest point of the lowest one or two, with the height of its centre held and springs that keep its bonds from stretching far, which can raise it. A point whose layer then moved by over 0.8 Å is passed over, so the easiest way in may be lower. It lay 3.5 Å from the slab, and at -0.72 eV against the free molecule in rev-vdW-DF2. So no clear barrier over the gas was seen, but the potential may hide one further in.", "rates": {"about": "By transition-state theory, at kT/h over the highest in free energy of the top and the two sides, with no tunnelling, diffusion or count of equivalent paths. Where two fragments meet, a constant is per site, and is to be multiplied by both coverages. The adsorbate's atoms vibrate harmonically on a rigid slab, with imaginary modes and those under 50 cm⁻¹ raised to that, which understates the entropy of what is loosely bound. They leave out the layer's own vibrations and the entropy of its arrangements. The products apart have no energy here, so no rise to them is counted.", "°C": [200, 300, 400], "forward": {"rev-vdW-DF2_zero_point_change_to_the_top_eV": -0.19, "rev-vdW-DF2_prefactor_over_the_top_at_300_°C_per_s": "8.9e+12", "log10_rate_constant_per_s": {"rev-vdW-DF2": [8.6, 9.4, 10.0], "r²SCAN+rVV10": [8.0, 8.9, 9.6], "optB88-vdW": [7.0, 8.1, 8.9], "RPBE": [7.7, 8.7, 9.4], "range": [1.6, 1.3, 1.1], "range_without_RPBE": [1.6, 1.3, 1.1]}}, "from_the_gas": {"about": "Of an ideal gas that is trapped at every collision, and then either leaves or takes this step, on 15 sites a nm². It assumes a free way to where the path begins, which may be a ready hole in the layer, so the real chance may be orders of magnitude lower.", "collisions_per_site_and_s_at_10_Pa": [4100.0, 3700.0, 3400.0], "log10_chance_per_collision_if_the_way_in_is_free": {"rev-vdW-DF2": [0.0, 0.0, 0.0], "r²SCAN+rVV10": [0.0, 0.0, 0.0], "optB88-vdW": [0.0, 0.0, 0.0], "RPBE": [-9.3, -9.5, -9.6], "range": [9.3, 9.5, 9.6], "range_without_RPBE": [0.0, 0.0, 0.0]}}}, "in_rev-vdW-DF2": {"apart": {"Mo(acac)3*": "Mo to 4 Mo; C to 2 Mo (×2); O to 2 Mo; C to 1 Mo (×4); O to 1 Mo (×4)", "H*": "H to 3 Mo"}, "along_the_path": {"before": {"eV_against_the_top_on_the_structures_mesh": -0.43, "parting_C22–H23_Å": 1.14, "bonded": "Mo to 4 Mo; C to 1 Mo (×5); H to 1 Mo (×2); C to 2 Mo (×2); O to 1 Mo (×4); O to 2 Mo"}, "top": {"eV_against_the_top_on_the_structures_mesh": 0.0, "parting_C22–H23_Å": 1.53, "bonded": "Mo to 4 Mo; C to 1 Mo (×5); H to 1 Mo (×2); C to 2 Mo (×2); O to 1 Mo (×4); O to 2 Mo"}, "after": {"eV_against_the_top_on_the_structures_mesh": -0.99, "parting_C22–H23_Å": 2.57, "bonded": "Mo to 4 Mo; C to 1 Mo (×4); H to 1 Mo; C to 2 Mo (×2); O to 1 Mo (×4); O to 2 Mo; H to 2 Mo"}}, "at_the_top": {"bonds_to_the_slab_Å": {"Mo1–Mo(s)": [2.61, 2.63, 2.95, 3.0], "C2–Mo(s)": [2.65], "H3–Mo(s)": [2.09], "C6–Mo(s)": [2.56, 2.56], "O7–Mo(s)": [2.1], "C8–Mo(s)": [2.33], "C10–Mo(s)": [2.51], "O15–Mo(s)": [2.13], "C20–Mo(s)": [2.3], "O21–Mo(s)": [2.16, 2.22], "C22–Mo(s)": [2.21, 2.28], "H23–Mo(s)": [1.78], "C24–Mo(s)": [2.68], "O29–Mo(s)": [2.18], "O43–Mo(s)": [2.42]}, "own_bonds_Å": {"C2–H3": 1.15, "C2–C6": 1.51, "Mo1–O7": 2.09, "C6–O7": 1.39, "C6–C8": 1.45, "C8–C10": 1.42, "C10–C11": 1.51, "Mo1–O15": 2.06, "C10–O15": 1.38, "C16–C20": 1.51, "C20–O21": 1.38, "C20–C22": 1.48, "C22–C24": 1.41, "C24–C25": 1.5, "Mo1–O29": 2.11, "C24–O29": 1.35, "C30–C34": 1.5, "Mo1–O35": 2.11, "C34–O35": 1.28, "C34–C36": 1.41, "C36–C38": 1.4, "C38–C39": 1.49, "Mo1–O43": 2.06, "C38–O43": 1.31}, "bader_charge_e": -2.41, "bader_charges_e": {"Mo1": 1.43, "C2": -0.03, "C6": 0.32, "O7": -1.08, "C8": -0.16, "C10": 0.38, "C11": 0.03, "O15": -1.11, "C16": 0.04, "C20": 0.38, "O21": -1.08, "C22": -0.36, "C24": 0.53, "C25": 0.03, "O29": -1.15, "C30": 0.02, "C34": 0.75, "O35": -1.13, "C36": -0.04, "C38": 0.65, "C39": 0.01, "O43": -1.16}, "work_function_eV": {"the_layer_alone": 4.84, "with_it": 3.55}, "wavenumbers_cm-1": "1046i 48 65 73 83 89 100 102 104 121 131 143 157 164 171 173 187 197 216 217 217 226 227 231 241 250 251 255 261 269 276 284 293 304 317 318 380 383 395 420 433 448 456 469 485 512 524 541 552 564 574 608 623 628 649 690 758 778 788 829 844 866 917 932 935 959 984 990 994 995 1000 1004 1004 1007 1010 1019 1058 1142 1144 1182 1185 1199 1203 1257 1270 1309 1337 1339 1346 1347 1349 1351 1379 1384 1404 1408 1411 1413 1419 1421 1424 1427 1427 1450 1455 1475 1478 1518 1701 2329 2899 2905 2906 2946 2949 2964 2964 2981 2991 3000 3022 3023 3035 3040 3041 3042 3046 3068 3108", "to_the_nearest_spectators_Å": ["H13–H(l) 2.14", "H23–H(l) 2.26", "H42–H(l) 2.28"], "structure_Å": "Mo1 0.00 0.00 2.06; C2 -2.87 3.31 2.64; H3 -3.70 3.60 1.88; H4 -2.68 4.22 3.22; H5 -3.38 2.55 3.24; C6 -1.60 2.71 2.07; O7 -1.62 1.32 2.12; C8 -0.38 3.43 2.34; H9 -0.51 4.40 2.83; C10 0.96 2.97 2.27; C11 1.98 3.66 3.14; H12 1.89 3.24 4.16; H13 3.01 3.47 2.80; H14 1.81 4.74 3.18; O15 1.25 1.63 2.07; C16 -2.35 -5.98 3.24; H17 -1.82 -5.74 4.19; H18 -2.56 -7.06 3.23; H19 -3.31 -5.44 3.25; C20 -1.52 -5.58 2.06; O21 -0.54 -6.49 1.73; C22 -1.37 -4.15 1.73; H23 -2.67 -3.36 1.64; C24 -0.66 -3.16 2.43; C25 0.19 -3.45 3.63; H26 0.10 -4.50 3.92; H27 1.25 -3.25 3.43; H28 -0.12 -2.81 4.47; O29 -0.96 -1.87 2.15; C30 0.46 0.60 6.40; H31 -0.44 0.09 6.77; H32 1.28 0.44 7.10; H33 0.22 1.67 6.36; C34 0.79 0.11 5.01; O35 -0.15 0.26 4.14; C36 2.04 -0.46 4.74; H37 2.74 -0.53 5.57; C38 2.47 -1.00 3.53; C39 3.81 -1.67 3.46; H40 4.30 -1.68 4.44; H41 3.71 -2.71 3.10; H42 4.46 -1.15 2.74; O43 1.75 -1.00 2.43; Mo(s) -1.80 1.17 0.03; Mo(s) -0.93 -1.40 0.02; Mo(s) 0.98 1.26 -0.01; Mo(s) 1.80 -1.30 0.03; Mo(s) -2.76 3.71 0.02; Mo(s) 0.04 3.79 0.08; Mo(s) -1.82 -6.56 -0.01; Mo(s) 0.89 -6.52 0.02; Mo(s) -2.68 -3.95 -0.04; Mo(s) 0.03 -3.92 -0.05; H(l) 4.04 2.87 1.02; H(l) -4.16 -4.93 0.99; H(l) 4.92 0.30 1.05"}}, "run_times": ["a search for a fragment's layers with the learned potential PET-MAD (142 atoms): 2,122 s on 16 vCPUs (AMD EPYC).", "anneals by molecular dynamics, and relaxations with a learned potential, and not DFT (116 atoms): 119 s on one shared H100.", "relaxations with a learned potential, and not DFT (116 atoms): 2 s on one shared H100.", "rev-vdW-DF2 relaxation of a slab in our DFT code, 4 runs (116 atoms): 77 to 88 s each on 16 vCPUs (AMD EPYC).", "rev-vdW-DF2 single point on a slab in our DFT code, with a search for lower electronic states, 2 runs (116 atoms): 53 to 385 s each on 16 vCPUs (AMD EPYC).", "a search for a fragment's poses with the learned potential PET-MAD (143 atoms): 2,936 s on 16 vCPUs (AMD EPYC).", "a search for a step's saddles with the learned potential PET-MAD, 3 runs (143 to 159 atoms): 1,579 to 2,655 s each on 16 vCPUs (AMD EPYC, Intel Xeon).", "a search for a fragment's poses among spectators with the learned potential PET-MAD (159 atoms): 2,736 s on 16 vCPUs (AMD EPYC).", "rev-vdW-DF2 search for a saddle and its ends in our DFT code, with the learned potential PET-MAD choosing the steps, 3 runs (159 atoms): 1,328 to 2,263 s each on 16 vCPUs (AMD EPYC).", "a run of our DFT code that needed more memory, 2 runs (116 to 159 atoms): 455 to 600 s each on 16 vCPUs (AMD EPYC, Intel Xeon).", "rev-vdW-DF2 single point on a slab in our DFT code, with a search for lower electronic states, 2 runs (116 to 159 atoms): 285 to 665 s each on 32 vCPUs (AMD EPYC).", "r²SCAN+rVV10 single point on a slab in our DFT code, with a search for lower electronic states, 2 runs (116 to 159 atoms): 352 to 432 s each on 16 vCPUs (AMD EPYC).", "optB88-vdW single point on a slab in our DFT code, with a search for lower electronic states, 2 runs (116 to 159 atoms): 93 to 162 s each on 16 vCPUs (AMD EPYC).", "RPBE single point on a slab in our DFT code, with a search for lower electronic states, 2 runs (116 to 159 atoms): 80 to 108 s each on 16 vCPUs (AMD EPYC).", "rev-vdW-DF2 force constants of an adsorbate by finite differences in our DFT code, 8 runs (159 atoms): 1,319 to 3,255 s each on 16 vCPUs (AMD EPYC, Intel Xeon)."]}